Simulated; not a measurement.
{"formula": "HgZnO2", "space_group": "I-42d", "property": "dielectric response", "method": {"name": "r²SCAN perturbation theory, at 0 K", "program": "dft", "known_error": "In our tests against measurements, in r²SCAN, electronic permittivities were typically 5% off (81 crystals)."}, "notes": ["HSE06, or a U, can also open a gap in a crystal that is really a metal, and an insulator's response then doesn't apply to it.", "The remaining notes are on the crystal's structure and ground state.", "The ground state's two gaps alone don't show whether spin–orbit coupling has inverted the bands."], "caution": "The crystal's structure or ground state is in some doubt; see the notes after the results.", "structure": {"cell": {"a": 4.999, "c": 9.194}, "sites": [["Hg", "4a", 0, 0, 0], ["Zn", "4b", 0, 0, 0.5], ["O", "8d", 0.3032, 0.25, 0.125]], "relaxed_in": "r²SCAN", "starting_structure": "a calculated one from the Alexandria database"}, "values": {"static_permittivity": null, "electronic_permittivity": null, "ionic_permittivity": null, "refractive_index": null, "principal_refractive_indices": null, "birefringence": null, "reflectance_below_the_gap": null, "electronic_polarisability_Å3_per_formula_unit": null, "static_permittivity_tensor": null, "electronic_permittivity_tensor": null, "born_charges_e": null, "infrared_active_frequencies_cm-1": null, "permittivity_that_each_adds": null, "other_optical_frequencies_cm-1": null, "highest_polar_longitudinal_frequency_cm-1": null}, "ground_state": {"method": "r²SCAN", "program": "dft", "energy_above_hull_meV_per_atom": 97, "magnetic_order": "none"}, "notes_on_the_results": {"notes": ["No permittivity is given. In r²SCAN the crystal has no gap, so it screens a steady field completely.", "The crystal has no gap in r²SCAN, and a separate run found one of 0.28 eV in HSE06. Band gap in HSE06, with spin–orbit coupling: 0.24 eV, against 0.28 eV without it.", "The remaining notes are on the crystal's structure and ground state.", "Another structure of this formula, one built by analogy with a form of HgCdO₂, in space group R-3m, lies 39 meV per atom below the crystal.", "The ground state's bands, in r²SCAN, touch or overlap only slightly, and that functional can close a real gap."]}}